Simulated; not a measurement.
{"formula": "Ca4Tl3Sn", "space_group": "P4/mmm", "property": "plasma frequency and Fermi velocity", "method": {"name": "r²SCAN", "program": "The DFT code and BoltzTraP2 26.3.1", "known_error": "In our tests on 28 metals, its plasma frequencies missed the measured ones by 13% in the median and were mostly too high, most of all in the magnets Fe and FeSn, at 1.7 and 2.6 times the measured."}, "notes": ["BoltzTraP2 interpolated the bands from 1530 irreducible k-points. The sums over the Fermi surface are at 300 K, without spin–orbit coupling. The plasma frequency is Drude's, unscreened. All electrons are taken to have one mean free path λ, which isn't calculated. Correlations that make electrons heavier are left out."], "structure": {"cell": {"a": 3.858, "c": 15.401}, "sites": [["Ca", "2g", 0, 0, 0.1249], ["Ca", "2g", 0, 0, 0.377], ["Tl", "1c", 0.5, 0.5, 0], ["Tl", "2h", 0.5, 0.5, 0.2489], ["Sn", "1d", 0.5, 0.5, 0.5]], "relaxed_in": "r²SCAN", "starting_structure": "a calculated one from the Alexandria database"}, "values": {"plasma_frequency_eV": 5.98, "rms_fermi_velocity_1e5_m_per_s": 9.34, "resistivity_times_mean_free_path_1e-16_ohm_m2": 13.2, "lowest_plasma_frequency_eV": 5.63, "highest_plasma_frequency_eV": 6.14, "resistivity_times_mean_free_path_along_best_axis_1e-16_ohm_m2": 12.5, "resistivity_times_mean_free_path_along_worst_axis_1e-16_ohm_m2": 14.9}, "ground_state": {"method": "r²SCAN", "program": "dft", "energy_above_hull_meV_per_atom": 22, "magnetic_order": "none"}, "notes_on_the_results": {"notes": ["The plasma frequency is 6.14 eV in the ab plane and 5.63 along c, with a root mean square of 5.98. On their own k-mesh, these sums have 0.45 states per eV and atom at the Fermi level.", "The resistivity times λ is 12.5 × 10⁻¹⁶ Ω m² in the ab plane and 14.9 along c, with a harmonic mean of 13.2."]}, "run_times": {"this_property": ["r²SCAN single point with band energies, 2 runs (8 atoms, 196 k-points): 9 s (bands at 45 k-points) and 9 s (bands at 98 k-points) on 4 vCPUs (AMD EPYC).", "r²SCAN single point with band energies, 7 runs (8 atoms, 196 k-points): from 9 s (bands at 255 k-points) to 30 s (bands at 1,530 k-points) on 16 vCPUs (Intel Xeon), summing to 1.8 min.", "BoltzTraP2, band interpolation and Boltzmann transport, 5 runs (8 atoms, 8 bands): from 14 s (45 irreducible k-points) to 28 s (1,530 irreducible k-points) on 4 vCPUs (Intel Xeon), summing to 87 s.", "Together these used 36 vCPU-minutes."]}}